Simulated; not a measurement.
{"formula": "CdH2Se2O8", "space_group": "P2_1/c", "property": "electric field gradients and quadrupole couplings", "method": {"name": "r²SCAN", "program": "dft", "known_error": "In our tests on 74 crystals, 83 quadrupole couplings of various elements lay typically 10% from the measured ones, and within 25% four times in five, though small ones can be far off."}, "notes": ["The gradients are for atoms at rest. Vzz is the tensor's principal value of largest size. A coupling is the size of eQVzz/h, for the isotope's tabulated quadrupole moment Q (Stone, IAEA, INDC(NDS)-0833, 2021). A site's number counts its element's sites in the structure's order.", "Our tests had no ²H. Where water or a CH₃, NH₃ or NH₄ group turns, a measured coupling is an average, and can be far smaller.", "The remaining notes are on the crystal's structure and ground state.", "The gap in r²SCAN is typically 20 to 30% too narrow, by our tests."], "caution": "Some of these results are doubtful; see the notes after them.", "structure": {"cell": {"a": 7.038, "b": 10.537, "c": 10.18, "beta": 110.2}, "sites": [["Cd", "4e", 0.1323, 0.0278, 0.3041], ["H", "4e", 0.2936, 0.0344, 0.9057], ["H", "4e", 0.3187, 0.7189, 0.6965], ["Se", "4e", 0.1253, 0.1802, 0.9864], ["Se", "4e", 0.3423, 0.5761, 0.1522], ["O", "4e", 0.083, 0.1723, 0.1326], ["O", "4e", 0.0747, 0.6425, 0.6502], ["O", "4e", 0.193, 0.6022, 0.9923], ["O", "4e", 0.2105, 0.5207, 0.2455], ["O", "4e", 0.2205, 0.1842, 0.466], ["O", "4e", 0.3059, 0.0653, 1.0012], ["O", "4e", 0.4354, 0.7222, 0.2201], ["O", "4e", 0.4587, 0.5095, 0.8255]], "relaxed_in": "r²SCAN", "starting_structure": "a calculated one from the Materials Cloud three-dimensional crystals database, as copied in the data set Massive Atomic Diversity"}, "values": {"sites": {"Cd": {"Vzz_1e21_V_per_m2": -2.23, "asymmetry": 0.87}, "H1": {"Vzz_1e21_V_per_m2": 2.79, "asymmetry": 0.18, "isotope": "2H", "quadrupole_coupling_size_MHz": 0.193, "highest_NQR_line_MHz": 0.154}, "H2": {"Vzz_1e21_V_per_m2": 3.2, "asymmetry": 0.16, "isotope": "2H", "quadrupole_coupling_size_MHz": 0.221, "highest_NQR_line_MHz": 0.175}, "Se1": {"Vzz_1e21_V_per_m2": 8.55, "asymmetry": 0.54}, "Se2": {"Vzz_1e21_V_per_m2": 7.36, "asymmetry": 0.42}, "O1": {"Vzz_1e21_V_per_m2": 18.7, "asymmetry": 0.13, "Vzz_axis": "towards a neighbouring Se", "isotope": "17O", "quadrupole_coupling_size_MHz": 11.6, "highest_NQR_line_MHz": 3.46}, "O2": {"Vzz_1e21_V_per_m2": 17.8, "asymmetry": 0.3, "Vzz_axis": "towards a neighbouring Se", "isotope": "17O", "quadrupole_coupling_size_MHz": 11.0, "highest_NQR_line_MHz": 3.24}, "O3": {"Vzz_1e21_V_per_m2": 18.1, "asymmetry": 0.23, "Vzz_axis": "towards a neighbouring Se", "isotope": "17O", "quadrupole_coupling_size_MHz": 11.2, "highest_NQR_line_MHz": 3.33}, "O4": {"Vzz_1e21_V_per_m2": 17.4, "asymmetry": 0.21, "Vzz_axis": "towards a neighbouring Se", "isotope": "17O", "quadrupole_coupling_size_MHz": 10.8, "highest_NQR_line_MHz": 3.2}, "O5": {"Vzz_1e21_V_per_m2": 18.3, "asymmetry": 0.11, "Vzz_axis": "towards a neighbouring Se", "isotope": "17O", "quadrupole_coupling_size_MHz": 11.3, "highest_NQR_line_MHz": 3.4}, "O6": {"Vzz_1e21_V_per_m2": 15.6, "asymmetry": 0.97, "Vzz_axis": "at 55° to the line to its nearest atom, an H", "isotope": "17O", "quadrupole_coupling_size_MHz": 9.65, "highest_NQR_line_MHz": 2.57}, "O7": {"Vzz_1e21_V_per_m2": -15.9, "asymmetry": 0.94, "Vzz_axis": "at 90° to the line to its nearest atom, an H", "isotope": "17O", "quadrupole_coupling_size_MHz": 9.87, "highest_NQR_line_MHz": 2.64}, "O8": {"Vzz_1e21_V_per_m2": 18.7, "asymmetry": 0.12, "Vzz_axis": "towards a neighbouring Se", "isotope": "17O", "quadrupole_coupling_size_MHz": 11.6, "highest_NQR_line_MHz": 3.46}}}, "ground_state": {"method": "r²SCAN", "program": "dft", "energy_above_hull_meV_per_atom": 11, "magnetic_order": "none"}, "notes_on_the_results": {"notes": ["By Löwdin's projections, O1's p orbital along the axis of Vzz holds 1.37 electrons, and the two across it 1.82 each on average; O5's p orbital along the axis of Vzz holds 1.38 electrons, and the two across it 1.81 each on average; O8's p orbital along the axis of Vzz holds 1.37 electrons, and the two across it 1.81 each on average. These counts move charge from anions to cations, so they compare only between sites with like neighbours, and to about 0.03 electron. In our tests such counts followed large changes of a gradient, but not always those of about 10%.", "Where the asymmetry is near 1, Vzz's sign and axis say little."]}, "run_times": {"this_property": ["r²SCAN single point with electric field gradients (52 atoms, 60 k-points): 18 s on 16 vCPUs (AMD EPYC).", "r²SCAN single point (52 atoms, 60 k-points): 42 s on 16 vCPUs (AMD EPYC).", "Together these used 16 vCPU-minutes."]}}